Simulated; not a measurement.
{"series": "Na in the voids of amorphous compounds that are half Ta", "what_changes": "the other half", "about": "These values are gathered from the members' own records, and the series may have further members that aren't given here. A pair of members is compared in the methods that have both. The methods disagree on it if two put it in opposite orders, each by more than any stated margin, and it's otherwise too close to tell if one is within that margin. Signs are counted likewise. A percentage is null where the mean size is within the margin. Agreement between methods doesn't show that they're right.", "quantities": [{"quantity": "the mean solution energy of an extra atom that was put into a void, against its element, in eV", "methods_and_checks": ["Plane-wave PAW DFT, on paths that a learned potential proposed, in cells of 100 to 120 atoms that learned potentials quenched. The other methods are single points on them, and PBEsol's and RPBE's are scaled to their own volumes. This missed its check. It rests on three loose measurements of Cu's activation energy, with a mark of 25% on average. The last probably includes the energy of solution, and our mean top over the element is 58% under it. We found no value that we could use for amorphous Ta–N, Ta–Si–N, Ti–Si–N, W–N or a carbide. In 32 scored cases in metallic glasses the same barrier was on average 53% off, and too low in all. So these single hops' barriers and rates shouldn't be taken for those of long-range diffusion. No solution energy was checked. Sites differ, so in nitrides and carbides a case's mean solution energy has a standard error of about 0.24 eV (34% of its typical size), and its mean barrier one of 0.23 eV (18%). In other hosts those are 0.16 eV (26%) and 0.18 eV (16%)."], "members": [{"member": "amorphous TaC", "note": "Its record has doubts on 2 of 6 places.", "PBEsol": 0.52, "RPBE": 0.91}, {"member": "amorphous Ta₅₀C₂₅N₂₅", "note": "Its record has doubts on 3 of 6 places.", "PBEsol": 1.3, "RPBE": 1.56}, {"member": "amorphous TaN", "note": "Its record has doubts on 2 of 6 places.", "PBEsol": 0.7, "RPBE": 0.99}, {"member": "amorphous Ta₅₀N₃₂O₁₈", "note": "Its record has doubts on 3 of 6 places.", "r²SCAN": -0.97, "PBEsol": -0.84, "RPBE": -0.5}]}, {"quantity": "the mean barrier of the lowest single hop that was found from where it came to rest, in eV", "methods_and_checks": ["Plane-wave PAW DFT, on paths that a learned potential proposed, in cells of 100 to 120 atoms that learned potentials quenched. The other methods are single points on them, and PBEsol's and RPBE's are scaled to their own volumes. This missed its check. It rests on three loose measurements of Cu's activation energy, with a mark of 25% on average. The last probably includes the energy of solution, and our mean top over the element is 58% under it. We found no value that we could use for amorphous Ta–N, Ta–Si–N, Ti–Si–N, W–N or a carbide. In 32 scored cases in metallic glasses the same barrier was on average 53% off, and too low in all. So these single hops' barriers and rates shouldn't be taken for those of long-range diffusion. No solution energy was checked. Sites differ, so in nitrides and carbides a case's mean solution energy has a standard error of about 0.24 eV (34% of its typical size), and its mean barrier one of 0.23 eV (18%). In other hosts those are 0.16 eV (26%) and 0.18 eV (16%)."], "members": [{"member": "amorphous TaC", "note": "Its record has doubts on 2 of 6 places.", "r²SCAN": 2.07, "PBEsol": 2.21, "RPBE": 2.0}, {"member": "amorphous Ta₅₀C₂₅N₂₅", "note": "Its record has doubts on 3 of 6 places.", "r²SCAN": 1.8, "PBEsol": 1.79, "RPBE": 1.59}, {"member": "amorphous TaN", "note": "Its record has doubts on 2 of 6 places.", "r²SCAN": 2.06, "PBEsol": 2.05, "RPBE": 1.93}, {"member": "amorphous Ta₅₀N₃₂O₁₈", "note": "Its record has doubts on 3 of 6 places.", "r²SCAN": 2.97, "PBEsol": 2.94, "RPBE": 2.71}], "agreement": {"margin": 0.05, "all methods": {"on_each_member's_sign": {"agree": 4, "disagree": 0}, "on_each_pair's_order": {"agree": 5, "disagree": 0, "too_close_to_tell": 1}}, "PBEsol against r²SCAN": {"on_each_member's_sign": {"agree": 4, "disagree": 0}, "on_each_pair's_order": {"agree": 5, "disagree": 0, "too_close_to_tell": 1}, "mean_difference": 0.0225, "mean_absolute_difference_as_percent_of_the_mean_size": 2.1, "mean_absolute_difference_in_changes_between_members_as_percent_of_their_mean_size": 14.5}, "RPBE against r²SCAN": {"on_each_member's_sign": {"agree": 4, "disagree": 0}, "on_each_pair's_order": {"agree": 5, "disagree": 0, "too_close_to_tell": 1}, "mean_difference": -0.168, "mean_absolute_difference_as_percent_of_the_mean_size": 7.5, "mean_absolute_difference_in_changes_between_members_as_percent_of_their_mean_size": 18.5}}}, {"quantity": "the mean energy at that hop's top, against the guest's element, in eV", "methods_and_checks": ["Plane-wave PAW DFT, on paths that a learned potential proposed, in cells of 100 to 120 atoms that learned potentials quenched. The other methods are single points on them, and PBEsol's and RPBE's are scaled to their own volumes. This missed its check. It rests on three loose measurements of Cu's activation energy, with a mark of 25% on average. The last probably includes the energy of solution, and our mean top over the element is 58% under it. We found no value that we could use for amorphous Ta–N, Ta–Si–N, Ti–Si–N, W–N or a carbide. In 32 scored cases in metallic glasses the same barrier was on average 53% off, and too low in all. So these single hops' barriers and rates shouldn't be taken for those of long-range diffusion. No solution energy was checked. Sites differ, so in nitrides and carbides a case's mean solution energy has a standard error of about 0.24 eV (34% of its typical size), and its mean barrier one of 0.23 eV (18%). In other hosts those are 0.16 eV (26%) and 0.18 eV (16%)."], "members": [{"member": "amorphous TaC", "note": "Its record has doubts on 2 of 6 places.", "r²SCAN": 2.7, "PBEsol": 2.73, "RPBE": 2.91}, {"member": "amorphous Ta₅₀C₂₅N₂₅", "note": "Its record has doubts on 3 of 6 places.", "r²SCAN": 3.08, "PBEsol": 3.09, "RPBE": 3.14}, {"member": "amorphous TaN", "note": "Its record has doubts on 2 of 6 places.", "r²SCAN": 2.77, "PBEsol": 2.76, "RPBE": 2.92}, {"member": "amorphous Ta₅₀N₃₂O₁₈", "note": "Its record has doubts on 3 of 6 places.", "r²SCAN": 2.0, "PBEsol": 2.09, "RPBE": 2.21}], "agreement": {"margin": 0.05, "all methods": {"on_each_member's_sign": {"agree": 4, "disagree": 0}, "on_each_pair's_order": {"agree": 5, "disagree": 0, "too_close_to_tell": 1}}, "PBEsol against r²SCAN": {"on_each_member's_sign": {"agree": 4, "disagree": 0}, "on_each_pair's_order": {"agree": 5, "disagree": 0, "too_close_to_tell": 1}, "mean_difference": 0.03, "mean_absolute_difference_as_percent_of_the_mean_size": 1.3, "mean_absolute_difference_in_changes_between_members_as_percent_of_their_mean_size": 9.7}, "RPBE against r²SCAN": {"on_each_member's_sign": {"agree": 4, "disagree": 0}, "on_each_pair's_order": {"agree": 5, "disagree": 0, "too_close_to_tell": 1}, "mean_difference": 0.157, "mean_absolute_difference_as_percent_of_the_mean_size": 6.0, "mean_absolute_difference_in_changes_between_members_as_percent_of_their_mean_size": 15.4}}}]}